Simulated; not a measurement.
{"formula": "Sr2Ni2Au", "space_group": "Immm", "property": "relaxed structure and formation energy", "method": {"name": "r²SCAN", "program": "dft", "known_error": "On alloys and other crystals with few anions or none in our tests, it missed measured formation enthalpies by 0.05 eV per atom and volumes by 1.5% on average. Its competing phases and elements may have used any of our builds. Put on one zero, their energies agreed within 0.13 meV per atom in nine of ten, but about one magnetic run in fifty ended in another state."}, "notes": ["A learned potential took the relaxation's first steps, and DFT finished it. No distortion of lower symmetry was looked for, except any that an order of spins or orbitals brings, so the crystal may be unstable against one.", "The values with spin–orbit coupling rest on a further run, with no atom moved and the spins started along c. All the others leave it out.", "The hull is built from a list of measured and predicted phases of these elements, in the same method. Most of those were relaxed by a learned potential and then loosely by DFT, which in a few left the potential's cell as it was.", "In our tests the cohesive energies of 22 transition metals missed by 0.4 eV per atom on average, and a compound carries its elements' errors in proportion.", "The states at the Fermi level are averaged over about 0.1 eV.", "The formation energy is relative to fcc Sr (ferromagnetic in r²SCAN, unlike the real metal; the moments lower that metal by about 8 meV per Sr atom), ferromagnetic fcc Ni and fcc Au.", "Our list of phases has no other structure of this formula, so none was compared."], "caution": "Some of these results are doubtful; see the notes after them.", "values": {"formation_energy_eV_per_atom": -0.216, "energy_above_hull_meV_per_atom": 142, "cohesive_energy_eV_per_atom": 3.48, "band_gap_eV": 0.0, "states_at_fermi_level_per_eV_per_atom": 0.49, "unenhanced_sommerfeld_coefficient_mJ_per_K2_per_mol_of_atoms": 1.16, "density_g_per_cm3": 7.49, "volume_Å3_per_atom": 21.71, "magnetic_order": "ferromagnetic", "kind_of_order_is_decided_in_this_method": false, "net_moment_μB_per_formula_unit": 0.09, "formation_energy_with_spin_orbit_eV_per_atom": -0.225, "band_gap_with_spin_orbit_eV": 0.0, "states_at_fermi_level_with_spin_orbit_per_eV_per_atom": 0.51, "dimensions_of_bonding": 3, "is_polar": false, "nearest_neighbours_Å": {"Ni–Ni": 2.5, "Ni–Au": 2.64, "Sr–Ni": 3.1}, "neighbours": {"Sr": "6 Ni (2 at 3.10 and 4 at 3.14 Å), 4 Au (2 at 3.20 and 2 at 3.57 Å) and 5 Sr (4 at 3.60 and 1 at 3.61 Å)", "Ni": "2 Ni at 2.50 and 2.77 Å, 2 Au at 2.64 Å and 6 Sr (2 at 3.10 and 4 at 3.14 Å)", "Au": "4 Ni at 2.64 Å and 8 Sr (4 at 3.20 and 4 at 3.57 Å) [icosahedron]"}, "lowest_mixture_of_other_formulas": [{"formula": "Sr3Au2", "space_group": "R-3", "share_of_atoms": 0.5, "formation_energy_eV_per_atom": -0.693, "structure_is_from": "the Materials Project"}, {"formula": "Sr2Ni3", "space_group": "P-3m1", "share_of_atoms": 0.25, "formation_energy_eV_per_atom": -0.048, "structure_is_from": "OQMD"}, {"formula": "Ni", "share_of_atoms": 0.25}], "energy_above_that_mixture_meV_per_atom": 142}, "structure": {"cell": {"a": 4.492, "b": 5.276, "c": 9.161}, "sites": [["Sr", "4i", 0, 0, 0.3027], ["Ni", "4g", 0, 0.2627, 0], ["Au", "2b", 0, 0.5, 0.5]], "relaxed_in": "r²SCAN", "before_relaxation": {"source": "a guess, made by putting other elements into a known structure and scaling its cell", "space_group": "Immm", "cell": {"a": 4.343, "b": 5.584, "c": 9.04}, "sites": [["Sr", "4i", 0, 0, 0.3055], ["Ni", "4g", 0, 0.251, 0], ["Au", "2b", 0, 0.5, 0.5]]}}, "notes_on_the_results": {"notes": ["The magnetic order is undecided, since the lowest states are too close to rank with confidence. DFT often gives a metal weak moments that the real one lacks, so this one's may not be real."]}, "run_times": {"relaxation_and_ground_state": ["The learned potential PET-OMat, first guess at the structure, which DFT may not use (5 atoms): 8 s on 4 vCPUs (AMD EPYC).", "r²SCAN single point, 11 runs: from 8 s (5 atoms, 75 k-points, spin-polarised) to 35 s (10 atoms, 150 k-points, spin-polarised, light settings) on 4 vCPUs (AMD EPYC), summing to 3.2 min.", "r²SCAN single point, 2 runs (10 atoms, 192 k-points, spin-polarised, light settings): 11 to 19 s each on 16 vCPUs (AMD EPYC).", "r²SCAN relaxation (5 atoms, 432 k-points, spin-polarised, 6 steps): 16 s on 16 vCPUs (AMD EPYC).", "r²SCAN single point with band energies (5 atoms, 784 k-points, bands at 326 k-points, spin-polarised): 18 s on 16 vCPUs (AMD EPYC).", "r²SCAN single point with density of states, 2 runs (5 atoms, 245 k-points, 1,960-point k-mesh for the density of states, spin-polarised): 10 to 12 s each on 16 vCPUs (AMD EPYC).", "r²SCAN+SOC single point with density of states (5 atoms, 245 k-points, 1,960-point k-mesh for the density of states): 34 s on 16 vCPUs (AMD EPYC).", "Together these used 45 vCPU-minutes."]}}